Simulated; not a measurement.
{"formula": "Rb2PaMoO6", "space_group": "I4/mmm", "property": "band gap", "method": {"name": "HSE06, without phonons or spin–orbit coupling", "program": "dft", "known_error": "In our one test on a magnet of a 4d or 5d metal HSE06's gap was about 2 eV wider than the measured one, and in 44 magnetic insulators of 3d metals it missed by 0.7 eV on average."}, "notes": ["Whether the gap is direct is judged in the zone of the magnetic cell, which is twice as large as the crystal's primitive cell and folds its bands.", "Spin–orbit coupling, which is left out, may narrow this gap, as it does those of UO₃'s forms by 0.4 to 1.0 eV (Wei et al., 2025).", "Without it, HSE06's gaps for four of those are 0.3 to 1.3 eV wider than the measured ones.", "An atomic sphere holds only a third to three quarters of a 4d or 5d ion's spin.", "The remaining notes are on the crystal's structure and ground state.", "Few compounds of Pa have been made, so a missing competing phase is likelier than usual.", "r²SCAN can choose the wrong magnetic order, or give one to a crystal that really has none."], "caution": "Some of these results are doubtful; see the notes after them.", "values": {"band_gap_eV": 1.69, "gap_type": "direct", "least_direct_gap_eV": 1.69, "band_gap_with_spin_orbit_eV": null, "sizes_of_the_largest_moments_within_atomic_spheres_μB": {"Mo": 0.49}}, "structure": {"cell": {"a": 5.917, "c": 8.457}, "sites": [["Rb", "4d", 0, 0.5, 0.25], ["Pa", "2a", 0, 0, 0], ["Mo", "2b", 0, 0, 0.5], ["O", "4e", 0, 0, 0.2778], ["O", "8h", 0.2549, 0.2549, 0]], "relaxed_in": "r²SCAN", "starting_structure": "a calculated one from the Alexandria database"}, "ground_state": {"method": "r²SCAN", "program": "dft", "energy_above_hull_meV_per_atom": 93, "band_gap_eV": 0.48, "band_gap_with_spin_orbit_eV": 0.46, "magnetic_order": "antiferromagnetic"}, "notes_on_the_results": {"notes": ["HSE06 can hold up moments and open a false gap in a compound of a 4d or 5d metal that is really a metal, as many ruthenates and molybdates are.", "HSE06 with spin–orbit coupling isn't set up here for magnets. The change that the coupling makes in r²SCAN would leave a gap of 1.67 eV, but what it does to this partly filled shell there needn't hold in HSE06."]}, "run_times": {"this_property": ["HSE06 single point with band energies (20 atoms, 32 k-points, bands at 4 k-points, spin-polarised): 2.3 min on 16 vCPUs (AMD EPYC)."]}}